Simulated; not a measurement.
{"formula": "FePd9Bi2", "space_group": "P4/mmm", "property": "Bader charges", "method": {"name": "r²SCAN, with Bader's analysis of the density", "program": "our DFT code", "known_error": "In our tests on over 100 crystals, our DFT code's and VASP's mean charges of an element differed by 0.01 e in the median, and by about 0.3 e at most, in perchlorates, where our DFT code's match a calculation with all the electrons."}, "notes": ["Sites are numbered by element in the order of the structure's list, and are given only where an element's atoms differ by 0.05 e or more.", "A Bader charge is not an oxidation state: in a salt it's usually smaller, and in an alloy it also counts how the atoms share the space.", "Our own script averages the atoms' charges, and gives any maximum of the density on a bond between two like atoms of a non-metal or metalloid to those atoms.", "Electrons between the atoms, as in an electride, count as an atom's unless the density has a maximum there.", "The values leave out spin–orbit coupling.", "The remaining notes are on the crystal's structure and ground state.", "r²SCAN puts the magnetic metals Cr, Fe and Co too low in energy beside many of their compounds, so one that has been made can seem unstable, most of all where that element is among its competing phases.", "r²SCAN can give a metal moments that are too large, or that the real one lacks, and can choose the wrong order."], "structure": {"cell": {"a": 4.029, "c": 12.035}, "sites": [["Fe", "1a", 0, 0, 0], ["Pd", "1c", 0.5, 0.5, 0], ["Pd", "2e", 0, 0.5, 0.5], ["Pd", "2h", 0.5, 0.5, 0.3302], ["Pd", "4i", 0, 0.5, 0.1513], ["Bi", "2g", 0, 0, 0.3219]], "relaxed_in": "r²SCAN", "starting_structure": "a calculated one from the Alexandria database"}, "values": {"mean_charges_e": {"Fe": 0.84, "Pd": -0.24, "Bi": 0.68}, "charges_of_unlike_sites_e": {"Pd1": -0.23, "Pd2": -0.21, "Pd3": -0.25, "Pd4": -0.27}, "mean_basin_volumes_Å3": {"Fe": 11.1, "Pd": 16.3, "Bi": 18.6}}, "ground_state": {"method": "r²SCAN", "program": "our DFT code", "energy_above_hull_meV_per_atom": 13, "magnetic_order": "ferromagnetic"}, "run_times": {"this_property": ["Our DFT code, r²SCAN single point with Bader charges (12 atoms, 484 k-points, spin-polarised): 61 s on 16 vCPUs (AMD EPYC)."]}}